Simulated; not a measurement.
{"formula": "Ba2AgSb2", "space_group": "C2/m", "property": "optical response and colour of a metal", "method": {"name": "r²SCAN+rVV10", "program": "dft", "known_error": "In our tests on 21 metals, its reflectance near 633 nm missed the measured one by 4 percentage points in the median, but by 19 to 28 in copper, TiN and AuAl₂, and in an earlier test by 38 in VN."}, "notes": ["The spectrum is that of independent particles, without local fields or spin–orbit coupling. The free electrons' damping isn't calculated, but taken as 0.1 eV. The transitions between bands are smeared by 0.1 eV, and their lifetimes, which would smooth peaks and dips, are left out.", "A reflectance is a flat surface's at normal incidence, and the colour is that of its mirror reflection in daylight. They and ε are means over polarisations. The film is free-standing and has that mean ε, and the sunlight is AM1.5G. The sphere is far smaller than the wavelength, and a value for a range is a mean over photon energy.", "r²SCAN+rVV10 puts the filled d bands of Ag too high, so any transitions from them begin too low, in a true metal by some tenths of an eV."], "caution": "Some of these results are doubtful; see the notes after them.", "values": {"unscreened_plasma_energy_of_free_electrons_eV": null, "polarisation_of_plasmon_and_onset": "none, as they are those of the mean ε", "lowest_plasmon_eV": null, "interband_onset_eV": 0.87, "reflectance_percent": {"450 nm": 43, "550 nm": 41, "633 nm": 43, "650 nm": 42}, "permittivity_at_633_nm": {"ε1": 13, "ε2": 15}, "interband_ε2": {"0.5 eV": 0.1, "0.75 eV": 0.45, "1 eV": 2.2, "1.25 eV": 4.5, "1.5 eV": 9.3, "2 eV": 15, "3 eV": 9.5, "5 eV": 6.7}, "colour_CIELAB": {"L*": 71, "a*": 0, "b*": 0, "C*": 0}, "sunlight_absorbed_by_an_opaque_piece_percent": 60, "daylight_through_a_10_nm_film_percent": 29, "width_of_hyperbolic_range_eV": 0.0, "absorption_of_a_small_sphere_in_water_um2_per_um3": {"400 to 700 nm": 13, "700 to 1350 nm": 2.1}, "mean_interband_ε2_from_800_to_2500_nm": 3.1}, "structure": {"cell": {"a": 12.564, "b": 4.805, "c": 12.308, "beta": 111.42}, "sites": [["Ba", "4i", 0.08, 0, 0.4054], ["Ba", "4i", 0.3088, 0, 0.8532], ["Ag", "4i", 0.4177, 0, 0.1796], ["Sb", "4i", 0.0513, 0, 0.9136], ["Sb", "4i", 0.3392, 0, 0.3602]], "relaxed_in": "r²SCAN+rVV10", "starting_structure": "a guess, made by putting other elements into a known structure and scaling its cell"}, "ground_state": {"method": "r²SCAN+rVV10", "program": "dft", "energy_above_hull_meV_per_atom": 51, "magnetic_order": "none"}, "notes_on_the_results": {"notes": ["In this method it is a semimetal, whose few free carriers depend on how the Fermi level is smeared. Their plasma energy comes out about 0.3 eV (0.4 along b, 0.3 at 21° from c and 0.2 at 42° from a), which is too rough to count as a value, and the plasmon gets none either.", "Up to 8 eV, the mean ε₂ of the transitions between bands has a local peak of 15 at 2.4 eV. It first reaches 1 at 0.87 eV.", "At 633 nm, by axis, ε is 8.6 + 10i at 43° from a, 13 + 11i along b and 17 + 23i at 21° from c. Depending on the polarisation, the reflectance runs from 37 to 51%, a contrast of 14 points.", "The absorption of a small sphere of it in water has no strong, clear peak between 0.5 and 5 eV, but rises to 72 μm² per μm³ by 5 eV. The sphere's plasmon needs ε₁ near −3.5 and a small ε₂.", "From 3.49 eV to 5.15 eV, ε₁ is negative for one polarisation and positive for another, and that is the widest of several such stretches. But to count as hyperbolic it has to be larger in size than ε₂ in both, and no such range is 0.05 eV wide. Within that stretch it comes nearest at 4.57 eV, where ε is −1.6 + 7.7i at 21° from c and 1.8 + 8.6i at 42° from a.", "The remaining notes are on the crystal's structure and ground state.", "The ground state's bands, in r²SCAN+rVV10, touch or overlap only slightly, and that functional can close a real gap."]}, "run_times": {"this_property": ["r²SCAN+rVV10 single point with independent-particle optics (10 atoms, 180 k-points, 181 bands, k·p interpolation between the k-points): 51 s on 16 vCPUs (AMD EPYC)."]}}